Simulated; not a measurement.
{"formula": "Ca2SnS4", "space_group": "Pnma", "property": "surface energy and band edges", "of": {"face": "(0 1 0)", "terminations": ["half a plane of Ca, with S at 0.17 Å beneath it as cut", "half a plane of Ca, with S at 0.17 Å beneath it as cut"]}, "method": {"name": "r²SCAN+rVV10 on a slab, with HSE06 for the band edges that are marked so", "program": "dft", "known_error": "In our tests on ten faces, ionisation energies were on average 0.4 eV off in HSE06 and 0.8 in r²SCAN, and up to 1.1 and 1.7 too low (MgO), and seven faces' affinities 0.3 and 0.4 eV off on average, and up to 0.9 and 1.2; the surface energy is untested."}, "notes": ["The band edges are the crystal's own, and leave out the face's states in the gap, which either side may hold.", "The cut leaves half of one plane on each side, and a face that ends in a whole plane can have very different values.", "The cut breaks 11.0 Ca–S (2.81 to 2.86 Å) bonds per nm², for the two new faces together.", "The slab's two sides end in the same planes, but their atoms may lie differently, so its energy and stress are their means, and any pair of numbers has one for each.", "The slab is bare and stoichiometric. A learned potential (PET-OMat) chose its cut and starting positions, from which r²SCAN+rVV10 relaxed it, with its middle held. A reconstruction may have been missed.", "The values leave out spin–orbit coupling.", "The remaining notes are on the crystal's structure and ground state.", "The gap in r²SCAN+rVV10 is typically 20 to 30% too narrow, by our tests."], "caution": "Some of these results are doubtful; see the notes after them.", "structure": {"cell": {"a": 13.862, "b": 8.155, "c": 6.542}, "sites": [["Ca", "4a", 0, 0, 0], ["Ca", "4c", 0.2284, 0.25, 0.4908], ["Sn", "4c", 0.4071, 0.25, 0.915], ["S", "4c", 0.0653, 0.25, 0.7393], ["S", "4c", 0.407, 0.25, 0.2766], ["S", "8d", 0.1695, 0.5212, 0.2485]], "relaxed_in": "r²SCAN+rVV10", "starting_structure": "a calculated one from the Materials Project", "slab": {"atoms": 168, "thickness_A": 24.5, "surface_cell": {"a": 13.08, "b": 13.86, "gamma": 90.0}}}, "values": {"mean_surface_energy_J_per_m2": 0.73, "ionisation_energy_eV": [5.94, 5.59], "electron_affinity_eV": [3.17, 2.81], "ionisation_energy_hse06_eV": [6.32, 5.97], "electron_affinity_hse06_eV": [2.88, 2.53], "filled_surface_states_above_valence_top_eV": 0.89, "mean_tensile_surface_stress_averaged_over_directions_N_per_m": 0.3, "outer_atoms_move_out_from_slab_middle_A": [{"Ca": -0.51}, {"Ca": -0.14}]}, "ground_state": {"method": "r²SCAN+rVV10", "program": "dft", "energy_above_hull_meV_per_atom": 22, "magnetic_order": "none"}, "notes_on_the_results": {"notes": ["Relaxing moves S atoms by up to 1.4 Å, so the values are of a face that has rearranged, and may no longer end as it was cut.", "Another cut of this face gives 0.73 J/m²."]}, "run_times": {"this_property": ["The learned potential PET-OMat, first guess at the structure, which DFT may not use (28 atoms): 11 s on 4 vCPUs (Intel Xeon).", "The learned potential PET-OMat, screening and relaxations of candidate slabs, 3 runs (at most 128 atoms): from 2.4 min (1 face) to 12 min (13 faces) on 16 vCPUs (AMD EPYC), summing to 18 min.", "r²SCAN+rVV10 relaxation in a fixed cell, 9 runs (cell with vacuum): from 24 s (28 atoms, 6 k-points, 5 steps) to 7.7 min (168 atoms, 4 k-points, 8 steps) on 16 vCPUs (AMD EPYC), summing to 28 min.", "r²SCAN+rVV10 single point, 15 runs: from 14 s (28 atoms, 32 k-points) to 4.2 min (168 atoms, 4 k-points, cell with vacuum) on 16 vCPUs (AMD EPYC), summing to 22 min.", "r²SCAN+rVV10 single point, 3 runs (28 atoms): from 27 s to 30 s (both of those: 24 k-points) on 4 vCPUs (AMD EPYC), summing to 85 s.", "r²SCAN+rVV10 single point with band energies, 4 runs (cell with vacuum): from 98 s (56 atoms, 12 k-points, bands at 16 k-points) to 11 min (168 atoms, 4 k-points, bands at 12 k-points) on 16 vCPUs (AMD EPYC), summing to 25 min.", "r²SCAN+rVV10 single point with band energies (28 atoms, 18 k-points, bands at 1 k-point): 25 s on 4 vCPUs (AMD EPYC).", "HSE06 single point with band energies (28 atoms, 18 k-points, bands at 1 k-point): 30 s on 32 vCPUs (AMD EPYC).", "HSE06 single point, 3 runs (cell with vacuum): from 4.8 min (28 atoms, 4 k-points) to 9.0 min (56 atoms, 2 k-points) on 16 vCPUs (AMD EPYC), summing to 22 min.", "HSE06 single point (112 atoms, 1 k-point, cell with vacuum): 2.2 h on 32 vCPUs (Intel Xeon).", "Together these used 103 vCPU-hours.", "These runs were for 5 cuts of its faces together."]}}